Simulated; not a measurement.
{"formula": "Fe2Rh5ZnB2", "space_group": "P4/mbm", "property": "plasma frequency and Fermi velocity", "method": {"name": "r²SCAN", "program": "The DFT code and BoltzTraP2 26.3.1", "known_error": "In our tests on 28 metals, its plasma frequencies missed the measured ones by 13% in the median and were mostly too high, most of all in the magnets Fe and FeSn, at 1.7 and 2.6 times the measured."}, "notes": ["BoltzTraP2 interpolated the bands from 230 irreducible k-points. The sums over the Fermi surface are at 300 K, without spin–orbit coupling. The plasma frequency is Drude's, unscreened. All electrons are taken to have one mean free path λ, which isn't calculated. Correlations that make electrons heavier are left out.", "These are the figures of the magnetic order that is given, and can change much with that order.", "The remaining notes are on the crystal's structure and ground state.", "r²SCAN puts the magnetic metals Cr, Fe and Co too low in energy beside many of their compounds, so one that has been made can seem unstable, most of all where that element is among its competing phases.", "r²SCAN can give a metal moments that are too large, or that the real one lacks, and can choose the wrong order."], "values": {"plasma_frequency_eV": 3.5, "rms_fermi_velocity_1e5_m_per_s": 4.01, "resistivity_times_mean_free_path_1e-16_ohm_m2": 18.7, "lowest_plasma_frequency_eV": 2.53, "highest_plasma_frequency_eV": 4.89, "resistivity_times_mean_free_path_along_best_axis_1e-16_ohm_m2": 9.48, "resistivity_times_mean_free_path_along_worst_axis_1e-16_ohm_m2": 36.5, "spin_polarisation_of_current_percent": 30}, "structure": {"cell": {"a": 9.214, "c": 2.871}, "sites": [["Fe", "4g", 0.1771, 0.6771, 0], ["Rh", "2c", 0, 0.5, 0.5], ["Rh", "8j", 0.0719, 0.2147, 0.5], ["Zn", "2a", 0, 0, 0], ["B", "4g", 0.3716, 0.8716, 0]], "relaxed_in": "r²SCAN", "starting_structure": "a calculated one from the Alexandria database"}, "ground_state": {"method": "r²SCAN", "program": "dft", "energy_above_hull_meV_per_atom": 30, "magnetic_order": "ferromagnetic"}, "notes_on_the_results": {"notes": ["The plasma frequency is 2.53 eV in the ab plane and 4.89 along c, with a root mean square of 3.50.", "The resistivity times λ is 36.5 × 10⁻¹⁶ Ω m² in the ab plane and 9.48 along c, with a harmonic mean of 18.7.", "The mean plasma frequency is 2.82 eV for the majority spin and 2.07 eV for the minority spin, which add in squares. In these sums the two spins have 0.11 and 0.24 states per eV and atom, with root-mean-square velocities of 5.75 and 2.87 × 10⁵ m/s. With one relaxation time, the current's spin polarisation is 30%, in favour of the majority spin."]}, "run_times": {"this_property": ["r²SCAN single point with band energies, 7 runs (20 atoms, 352 k-points, spin-polarised): from 43 s (bands at 45 k-points) to 90 s (bands at 160 k-points) on 16 vCPUs (Intel Xeon), summing to 8.0 min.", "BoltzTraP2, band interpolation and Boltzmann transport, 3 runs (20 atoms, 25 bands): from 7 s (102 irreducible k-points) to 9 s (230 irreducible k-points) on 4 vCPUs (AMD EPYC), summing to 24 s.", "Together these used 2.2 vCPU-hours."]}}